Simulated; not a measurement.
{"formula": "Ba3ScPu2O9", "space_group": "P3m1", "property": "electric field gradients and quadrupole couplings", "method": {"name": "r²SCAN+U (U = 1 eV on Pu)", "program": "dft", "known_error": "In our tests on 74 crystals, none a known magnet or with a U, 83 quadrupole couplings lay typically 10% from the measured ones, but small ones can be far off, and in four salts with nearly degenerate d orbitals Fe's Mössbauer splittings were mostly 1.6 to 3 times too large."}, "notes": ["The gradients are for atoms at rest. Vzz is the tensor's principal value of largest size. A coupling is the size of eQVzz/h, for the isotope's tabulated quadrupole moment Q (Stone, IAEA, INDC(NDS)-0833, 2021). A site's number counts its element's sites in the structure's order.", "Spin–orbit coupling is left out, which can move the gradients at and beside Pu. In our tests it moved some heavy elements' by next to nothing, and Bi's in Bi₂Se₃ by over half.", "The gradients are those of the magnetic state, whose order, uneven filling of the orbitals or slight distortion can give a site a gradient or an asymmetry that the structure's symmetry forbids. Where it makes a site's atoms differ, the largest is given. An NQR line leaves out the hyperfine field of that order, which would split it.", "The remaining notes are on the crystal's structure and ground state.", "r²SCAN+U can choose the wrong magnetic order, or give one to a crystal that really has none.", "With a U, an order of the f orbitals can distort a crystal far more than it really does."], "caution": "Some of these results are doubtful; see the notes after them.", "values": {"sites": {"Ba1": {"Vzz_1e21_V_per_m2": -1.75, "asymmetry": 0.0, "isotope": "137Ba", "quadrupole_coupling_size_MHz": 10.0, "highest_NQR_line_MHz": 5.0}, "Ba2": {"Vzz_1e21_V_per_m2": 0.57, "asymmetry": 0.0, "isotope": "137Ba", "quadrupole_coupling_size_MHz": 3.25, "highest_NQR_line_MHz": 1.62}, "Ba3": {"Vzz_1e21_V_per_m2": 3.03, "asymmetry": 0.0, "isotope": "137Ba", "quadrupole_coupling_size_MHz": 17.3, "highest_NQR_line_MHz": 8.65}, "Sc": {"Vzz_1e21_V_per_m2": 0.36, "asymmetry": 0.0, "Vzz_axis": "along c", "isotope": "45Sc", "quadrupole_coupling_size_MHz": 1.93, "highest_NQR_line_MHz": 0.414}, "Pu1": {"Vzz_1e21_V_per_m2": null}, "Pu2": {"Vzz_1e21_V_per_m2": null}, "O1": {"Vzz_1e21_V_per_m2": -1.11, "asymmetry": 0.67, "isotope": "17O", "quadrupole_coupling_size_MHz": 0.688, "highest_NQR_line_MHz": 0.192}, "O2": {"Vzz_1e21_V_per_m2": 1.82, "asymmetry": 0.03, "isotope": "17O", "quadrupole_coupling_size_MHz": 1.13, "highest_NQR_line_MHz": 0.338}, "O3": {"Vzz_1e21_V_per_m2": 1.52, "asymmetry": 0.14, "isotope": "17O", "quadrupole_coupling_size_MHz": 0.943, "highest_NQR_line_MHz": 0.282}}}, "structure": {"cell": {"a": 6.061, "c": 7.49}, "sites": [["Ba", "1a", 0, 0, 0], ["Ba", "1b", "1/3", "2/3", 0.3416], ["Ba", "1c", "2/3", "1/3", 0.6526], ["Sc", "1a", 0, 0, 0.5005], ["Pu", "1b", "1/3", "2/3", 0.8222], ["Pu", "1c", "2/3", "1/3", 0.1726], ["O", "3d", 0.1635, 0.8365, 0.6568], ["O", "3d", 0.5023, 0.4977, 0.0055], ["O", "3d", 0.8336, 0.1664, 0.3328]], "relaxed_in": "r²SCAN+U (U = 1 eV on Pu)", "starting_structure": "a calculated one from the Alexandria database"}, "ground_state": {"method": "r²SCAN+U", "program": "dft", "energy_above_hull_meV_per_atom": 19, "magnetic_order": "ferrimagnetic", "kind_of_order_is_decided_in_this_method": false}, "notes_on_the_results": {"notes": ["In 10²¹ V/m², Vzz comes out as −24.7 (asymmetry 0.00) at Pu1 and +2.75 (asymmetry 0.00) at Pu2. That isn't given as a value, since the f shell may be partly filled, and this calculation can't be relied on for which of its orbitals are filled.", "The remaining notes are on the crystal's structure and ground state.", "The crystal's structure is within 0.1 Å of space group P-3m1.", "The crystal's relaxation began in space group P-3m1 with 15 atoms in the primitive cell, and didn't keep that symmetry.", "The ground state's moments on plutonium are the spins alone, without the orbital moments that spin–orbit coupling brings. The real moments on plutonium, and their order, may be quite different, or they may vanish.", "The magnetic order is undecided, since the lowest states are too close to rank with confidence.", "The electrons with a U may settle in several states, and this is the lowest that a search found in this cell."]}, "run_times": {"this_property": ["r²SCAN+U single point with electric field gradients (15 atoms, 144 k-points, spin-polarised): 85 s on 4 vCPUs (Intel Xeon)."]}}